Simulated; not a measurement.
{"formula": "Ba2MnAlTe5", "space_group": "Cmc2_1", "property": "orbital make-up of the electronic states", "method": {"name": "r²SCAN+rVV10, with Löwdin's projections of the states", "program": "our DFT code", "known_error": "In our tests on 61 crystals, our DFT code and VASP agreed within 0.05 eV on a centre and 1 point on a share nine times in ten, but another choice of orbitals often changes a share by 10 to 60% of itself, and typically moves a centre by 0.1 eV, or by 0.3 for an early metal's d and 0.7 for a metal's p."}, "notes": ["Our DFT code projects the states on free atoms' orbitals, made orthogonal by Löwdin's method, and our own script averages over energy, so counts and shares are approximate.", "A shell's centre is the mean energy of the middle 80% of its filled states, over all its element's atoms, and its marks are the means around their 10% and 90% points. Its count includes its share of the bonds, so a formally empty shell has one too.", "Energies are from the Fermi level, and states are counted down to −12 eV, or −17 for Ba 5p, Al 3p, Te 5s and Te 5p. A shell may have gaps between its marks, so its centre is a mean and needn't be a level. Weight in a distant band can pull a mark far out, and the centre too.", "Densities of states are of both spins, and are converged to about 5%, except beside narrow peaks and in dips. Those at the Fermi level are averaged over about 0.1 eV, so beside a steep edge they take in its tail.", "The rest of the states lies in shells that aren't named, such as most elements' outer s, or in no orbital, as between the atoms. Most metals' empty p shells aren't projected on, so their neighbours' counts and shares take in part of that weight.", "The empty d shell of Ba is projected on for the shares, and not for the counts.", "The d shell of Ba is wide enough to take in part of the neighbours' states, so its weight at the Fermi level can be too high.", "These states are calculated without spin–orbit coupling, which would split Ba 5p and Te 5p.", "The remaining notes are on the crystal's structure and ground state.", "r²SCAN+rVV10 can give a metal moments that are too large, or that the real one lacks, and can choose the wrong order."], "caution": "The crystal's structure or ground state is in some doubt; see the notes after the results.", "structure": {"cell": {"a": 4.339, "b": 21.03, "c": 13.47}, "sites": [["Ba", "4a", 0, 0.1185, 0], ["Ba", "4a", 0, 0.1177, 0.3791], ["Mn", "4a", 0, 0.2242, 0.6539], ["Al", "4a", 0, 0.4334, 0.2294], ["Te", "4a", 0, 0.0416, 0.6233], ["Te", "4a", 0, 0.2846, 0.0212], ["Te", "4a", 0, 0.3099, 0.2813], ["Te", "4a", 0, 0.3518, 0.6885], ["Te", "4a", 0, 0.4903, 0.3981]], "relaxed_in": "r²SCAN+rVV10", "starting_structure": "a calculated one from the Alexandria database"}, "values": {"filled_shells": {"Ba 5p": {"electrons_per_atom": 6.0, "centre_eV": -13.03, "lower_mark_eV": -13.3, "upper_mark_eV": -12.4}, "Mn 3d": {"electrons_per_atom": 5.4, "centre_eV": -3.28, "lower_mark_eV": -3.9, "upper_mark_eV": -1.5}, "Al 3p": {"electrons_per_atom": 1.9, "centre_eV": null, "lower_mark_eV": null, "upper_mark_eV": -1.6}, "Te 5s": {"electrons_per_atom": 1.8, "centre_eV": -10.45, "lower_mark_eV": -11.6, "upper_mark_eV": -8.3}, "Te 5p": {"electrons_per_atom": 4.9, "centre_eV": -1.92, "lower_mark_eV": -4.0, "upper_mark_eV": -0.6}}, "states_at_the_fermi_level_per_eV_per_atom": 0.22, "mean_states_per_eV_per_atom_in_ranges_from_the_fermi_level": {"−1.5 to 0 eV": 0.88, "−0.3 to 0 eV": 0.38, "0 to 0.3 eV": 0.17, "0 to 1.5 eV": 0.076}, "shares_at_the_fermi_level_percent": {"Te 5p": 80, "Mn 3d": 9, "Ba 5d": 6, "Te 5s": 1, "Al 3p": 1, "the rest": 3}, "states_at_the_fermi_level_per_eV_per_atom_of_its_element": {"Ba 5d": 0.056, "Mn 3d": 0.18, "Al 3p": 0.013, "Te 5s": 0.006, "Te 5p": 0.31}}, "ground_state": {"method": "r²SCAN+rVV10", "program": "our DFT code", "energy_above_hull_meV_per_atom": 74, "magnetic_order": "ferromagnetic", "kind_of_order_is_decided_in_this_method": false}, "notes_on_the_results": {"notes": ["Part of Al 3p lies far down, among the s bands, which pull its lower mark down to −10.9 eV, and can pull its centre too, which comes out at −4.85 eV, so neither is given as a value.", "Within 1.5 eV of the Fermi level the density of states, per eV and atom and averaged over about 0.1 eV, is highest (1.38) at −1.20 eV. It stays above half of that from −2.48 to −0.48 eV, which reaches beyond those 1.5 eV. Unaveraged, it is under 0.002, as in a gap or a very light band, from about +0.58 to +1.38 eV.", "The remaining notes are on the crystal's structure and ground state.", "The crystal's relaxation moved far from the starting structure.", "The magnetic order is undecided, since the lowest states are too close to rank with confidence."]}, "run_times": {"this_property": ["Our DFT code, r²SCAN+rVV10 single point with density of states, 2 runs (18 atoms, 243 k-points, 1,280-point k-mesh for the density of states, spin-polarised): 12 to 13 min each on 16 vCPUs (AMD EPYC).", "Of these, the runs added for the analysis of the shells (methods run: r²SCAN+rVV10) used 3.1 vCPU-hours.", "Of these, the runs added for the analysis of the Fermi level (methods run: r²SCAN+rVV10) used 3.4 vCPU-hours.", "A calculation may also rest on runs that weren't added for it."]}}